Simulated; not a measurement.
{"formula": "Ag3ReBr6Cl2", "space_group": "C2/m", "property": "band gap", "method": {"name": "HSE06, without phonons or spin–orbit coupling", "program": "dft", "known_error": "In our tests HSE06 and r²SCAN disagreed on which magnets are half-metals, as on Co₂MnSi and Co₂FeSi, and we have no test of one spin's gap against measurement."}, "notes": ["HSE06 exaggerates a metal's splitting of the spins, and can make a half-metal of one that really has no such gap, or no moments.", "The calculation keeps the crystal's symmetry, so it could miss a gap that needs orbitals or charges to order, or atoms to pair.", "Spin–orbit coupling, which is left out, can open a gap in a partly filled 4d or 5d shell.", "The remaining notes are on the crystal's structure and ground state.", "Without a U, r²SCAN+rVV10 can turn an insulating oxide or halide with moments into a metal.", "The magnetic orders were compared without spin–orbit coupling, which is strong on Re, and can change which is lowest.", "r²SCAN+rVV10 can give a metal moments that are too large, or that the real one lacks, and can choose the wrong order."], "values": {"band_gap_eV": 0.0, "gap_of_one_spin_eV": 1.96}, "structure": {"cell": {"a": 14.225, "b": 7.409, "c": 6.184, "beta": 103.42}, "sites": [["Ag", "2a", 0, 0, 0], ["Ag", "4f", 0.25, 0.25, 0.5], ["Re", "2d", 0, 0.5, 0.5], ["Br", "4i", 0.3856, 0, 0.7497], ["Br", "8j", 0.0962, 0.2584, 0.7374], ["Cl", "4i", 0.165, 0, 0.2552]], "relaxed_in": "r²SCAN+rVV10", "starting_structure": "a calculated one from the Alexandria database"}, "ground_state": {"method": "r²SCAN+rVV10", "program": "dft", "energy_above_hull_meV_per_atom": 40, "band_gap_eV": 0.0, "band_gap_with_spin_orbit_eV": 0.0, "magnetic_order": "ferromagnetic"}, "notes_on_the_results": {"notes": ["It is a half-metal in HSE06: the minority spin has a gap of 1.96 eV, with the Fermi level about 0.3 eV above the gap's lower edge.", "In r²SCAN+rVV10 it is a half-metal too.", "The remaining notes are on the crystal's structure and ground state.", "The ground state's Fermi level lies about 0.5 eV below a gap of about 0.5 eV, with 1 hole between them for every 12 atoms."]}, "run_times": {"this_property": ["HSE06 single point with band energies (12 atoms, 50 k-points, bands at 9 k-points, spin-polarised): 89 s on 16 vCPUs (Intel Xeon).", "HSE06 single point with band energies (12 atoms, 50 k-points, bands at 9 k-points, spin-polarised): 99 s on 32 vCPUs (Intel Xeon).", "PBEsol+U single point, 6 runs (12 atoms, 9 k-points, spin-polarised): 6 to 12 s each on 4 vCPUs (Intel Xeon), summing to 58 s.", "PBEsol+U search for the lowest filling of the orbitals (12 atoms, 9 k-points, spin-polarised, light settings): 9 s on 4 vCPUs (Intel Xeon).", "Together these used 81 vCPU-minutes."]}}